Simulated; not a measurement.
{"material": "amorphous SiO₂/largely crystalline HfO₂ with an oxide layer of 50% Na and 50% Nb", "family": "dipole layers between amorphous silica and largely crystalline hafnia", "design": {"dopant": "Na", "codopant": "Nb", "share": 50}, "added_cations_1e14_per_cm2": {"Na": 3.63, "Nb": 3.63}, "method": "Learned potentials made this structure. NEP89 quenched the two films, and PET-MAD relaxed them, and then, with every mass set to 25 u, melted the middle of the stack at 5000 K, held it at 3200 K for 4.5 ps, cooled it to 1400 K in 9 ps and then to 100 K, and relaxed it. r²SCAN at 500 eV (PAW, Γ point, dipole correction) then relaxed it for up to 12 steps, towards 0.12 eV/Å. Atoms tagged 0 stayed where the potentials put them, and those tagged 2 moved as one body. The undoped stacks' and crystalline oxides' values were calculated beforehand in the DFT code, with the same PAW files. A threshold shift is the vacuum step of a blank, which is the same stack with a layer of HfO₂, less this stack's.", "check_against_measurements": "This method missed its check: for six elements, differences between mean shifts were 0.32 V off, where 0.25 was allowed and predicting no change gives 0.44. That supports a large change's direction, and not its size. The other quantities are unchecked. No measured shift was compared for Na. No measured shift was compared for Nb.", "limits": "There is no silicon channel, gate metal or fixed charge, and the layer was put at the interface by hand. The potentials have no explicit long-range electrostatics. PET-MAD's energies favour large dipoles more than r²SCAN's do, so it probably exaggerates differences between layers. The slab's free faces can set its gap. The melt's height is fixed by an assumed volume for each oxide, which the added thickness mostly repeats.", "note": "This is one small glass. Its step scatters from glass to glass by 0.6 to 1.2 V, depending on the layer, so only the mean of many is a prediction. A state's shares are as the DFT code divides it among the atoms, and another division would give other shares.", "zero_of_the_shifts": "The blank only adds HfO₂ to HfO₂, which should shift nothing, yet its vacuum step lies 0.26 ± 0.05 V from that of the stack with no layer, for an unknown cause. So the zero of these shifts is unsure by about that much, and those from the blank were mostly more negative than the measured ones.", "threshold_shift_of_all_cells_V": {"mean": -1.181, "standard_error": 0.086, "cells": 126, "mean_from_the_stack_with_no_layer": -0.92}, "r2SCAN": {"vacuum_step_hafnia_less_silica_eV": -0.015, "slab_gap_eV": 3.019, "highest_filled_state_shares": {"O": 0.94, "Si": 0.0, "Hf": 0.06, "Nb": 0.0, "Na": 0.0}, "lowest_empty_state_shares": {"O": 0.29, "Si": 0.03, "Hf": 0.0, "Nb": 0.67, "Na": 0.0}, "threshold_shift_V": -1.215, "largest_force_left_eV_per_angstrom": 0.065, "dopants": {"Na": {"effective_coordination_number": 3.68, "oxygen_bond_angstrom": 2.338, "share_of_its_oxygens_on_Si": 0.36, "share_of_its_oxygens_on_Hf": 0.36}, "Nb": {"effective_coordination_number": 4.2, "oxygen_bond_angstrom": 1.894, "share_of_its_oxygens_on_Si": 0.26, "share_of_its_oxygens_on_Hf": 0.47}}, "Si_O_Si_bridges": 44, "oxygens_on_one_Si": 8, "O_O_bonds": 0}, "structure_from_the_learned_potentials": {"cell_angstrom": [10.5, 10.5, 29.0], "elements": "O Si O O Si Si O O O O O Si O Si O Si O O Si O O O O Si Si O Si O Si O Si O O O Si Si O O Si O O O Si O Si O Si Si Si O O O Si Si O O O Si O O O O O O O Si O O O O O O O O O Hf Hf O O O O O O O O Hf O O O O O O O Hf O O O O O O Hf Hf O O O O Hf O Hf Hf O O O Hf Hf O O O O Hf O O O Hf O Hf O O O Hf Hf Hf O Hf O Hf O Hf Hf Hf Hf O O Hf O Nb O Na O Na O O O O Nb Nb O O Nb O O O Na Na", "tags": "10000011001001100010110110111100101010111001000100110000111000100000101021221112222212211222121221111221111112211112122111212222222222111122111111111111111111111111", "positions_angstrom": [[8.427, 9.394, 9.625], [5.124, 1.172, 6.219], [5.323, 3.706, 8.557], [8.865, 1.651, 5.922], [7.66, 2.62, 6.441], [10.136, 1.412, 6.892], [7.826, 1.43, 12.404], [3.795, 0.509, 10.374], [8.237, 4.099, 6.189], [4.528, 6.225, 8.563], [7.97, 7.449, 11.369], [8.641, 9.618, 8.049], [7.549, 8.554, 5.198], [3.71, 1.176, 11.866], [3.456, 2.781, 11.723], [0.167, 6.698, 8.583], [8.772, 8.165, 7.347], [3.753, 8.69, 9.024], [2.915, 10.015, 9.419], [9.89, 0.076, 7.771], [1.46, 4.435, 11.828], [5.186, 1.092, 12.54], [0.75, 8.021, 7.787], [9.557, 7.178, 11.53], [9.026, 10.419, 17.055], [2.434, 0.303, 8.083], [7.307, 8.652, 10.54], [9.719, 5.761, 12.297], [2.375, 3.557, 10.811], [3.28, 4.538, 9.948], [5.025, 7.752, 8.608], [9.002, 6.321, 5.379], [6.295, 1.742, 10.255], [10.246, 2.674, 7.921], [9.417, 1.601, 12.092], [6.013, 2.256, 8.754], [10.248, 0.458, 12.842], [3.163, 4.462, 7.16], [10.388, 2.7, 9.542], [9.817, 3.099, 12.637], [6.695, 9.797, 11.49], [3.552, 1.296, 5.839], [1.809, 5.321, 6.858], [8.127, 1.051, 16.279], [9.44, 5.14, 6.407], [1.423, 5.681, 8.411], [2.34, 0.419, 6.473], [10.323, 4.38, 11.781], [8.935, 7.883, 5.739], [7.305, 10.165, 7.325], [1.659, 9.592, 10.382], [9.921, 4.114, 10.21], [4.047, 4.688, 8.552], [1.264, 8.144, 6.238], [5.156, 1.198, 7.857], [0.493, 4.634, 6.137], [6.172, 7.948, 9.683], [6.512, 0.902, 11.632], [9.642, 1.569, 10.451], [9.471, 5.82, 7.885], [0.996, 1.225, 6.068], [10.416, 8.448, 5.334], [10.111, 8.434, 12.335], [2.024, 6.709, 5.991], [6.22, 2.295, 5.729], [6.49, 9.203, 6.276], [7.465, 2.416, 8.045], [5.609, 8.139, 7.132], [10.305, 7.068, 10.092], [2.268, 9.375, 5.951], [1.485, 2.564, 9.905], [5.518, 10.246, 5.542], [4.428, 5.034, 23.752], [5.819, 5.614, 16.225], [6.913, 10.283, 21.985], [8.388, 3.284, 23.372], [9.385, 6.951, 19.691], [5.165, 10.091, 18.083], [3.028, 8.444, 19.802], [1.663, 3.28, 21.986], [4.43, 8.532, 23.749], [6.91, 3.285, 21.989], [9.635, 3.292, 21.784], [4.431, 1.533, 23.749], [8.298, 5.138, 19.564], [5.798, 5.034, 22.279], [4.388, 10.286, 21.792], [5.401, 3.374, 17.852], [5.41, 8.64, 20.239], [1.663, 6.78, 21.988], [1.988, 1.528, 23.799], [9.683, 1.536, 23.738], [5.277, 1.385, 16.209], [0.549, 5.031, 22.271], [0.289, 5.066, 20.115], [7.242, 8.535, 23.8], [1.987, 5.028, 23.801], [2.329, 8.741, 16.39], [5.578, 1.511, 19.9], [3.743, 3.794, 14.962], [3.765, 10.05, 16.502], [0.552, 8.53, 22.269], [4.384, 6.786, 21.794], [5.569, 4.943, 20.045], [0.392, 8.326, 19.972], [2.698, 1.382, 16.319], [6.62, 1.42, 17.832], [0.281, 1.816, 20.043], [6.811, 8.588, 18.811], [0.553, 1.53, 22.268], [7.243, 1.533, 23.799], [8.019, 7.162, 17.967], [10.45, 0.498, 17.554], [1.619, 8.336, 18.313], [4.265, 3.309, 19.679], [1.988, 8.532, 23.8], [5.615, 6.89, 18.397], [6.912, 6.783, 21.99], [1.665, 10.281, 21.983], [1.403, 1.632, 18.393], [0.064, 6.404, 15.22], [8.412, 5.12, 16.63], [9.681, 5.036, 23.745], [9.442, 3.397, 19.644], [9.683, 8.532, 23.74], [8.389, 6.782, 23.373], [4.383, 3.289, 21.794], [9.636, 6.784, 21.784], [7.241, 5.033, 23.802], [3.133, 3.279, 23.378], [8.389, 10.282, 23.37], [5.8, 1.533, 22.278], [9.639, 10.284, 21.784], [3.135, 10.28, 23.375], [2.742, 6.627, 18.096], [6.836, 5.217, 18.086], [2.497, 10.294, 18.312], [4.137, 6.713, 19.716], [3.135, 6.78, 23.378], [5.801, 8.534, 22.277], [4.005, 10.32, 19.781], [7.741, 7.311, 14.834], [3.0, 1.669, 19.802], [1.511, 5.06, 18.522], [8.055, 8.297, 20.229], [3.977, 2.812, 16.39], [7.916, 2.793, 18.482], [2.172, 7.116, 14.856], [2.504, 0.565, 12.695], [8.68, 9.43, 14.025], [2.159, 8.45, 13.112], [5.07, 8.726, 15.665], [9.269, 8.979, 16.338], [7.882, 10.277, 18.296], [9.147, 6.824, 16.169], [5.841, 7.066, 15.096], [0.24, 3.448, 18.005], [2.987, 4.95, 19.948], [1.22, 9.621, 12.247], [2.796, 3.441, 17.915], [0.158, 6.694, 17.929], [4.925, 6.566, 13.666], [4.069, 4.685, 12.981], [9.22, 3.071, 16.188]]}, "structure_after_r2SCAN": {"cell_angstrom": [10.5, 10.5, 29.0], "elements": "O Si O O Si Si O O O O O Si O Si O Si O O Si O O O O Si Si O Si O Si O Si O O O Si Si O O Si O O O Si O Si O Si Si Si O O O Si Si O O O Si O O O O O O O Si O O O O O O O O O Hf Hf O O O O O O O O Hf O O O O O O O Hf O O O O O O Hf Hf O O O O Hf O Hf Hf O O O Hf Hf O O O O Hf O O O Hf O Hf O O O Hf Hf Hf O Hf O Hf O Hf Hf Hf Hf O O Hf O Nb O Na O Na O O O O Nb Nb O O Nb O O O Na Na", "tags": "10000011001001100010110110111100101010111001000100110000111000100000101021221112222212211222121221111221111112211112122111212222222222111122111111111111111111111111", "positions_angstrom": [[8.42, 9.405, 9.621], [5.124, 1.172, 6.219], [5.323, 3.706, 8.557], [8.865, 1.651, 5.922], [7.66, 2.62, 6.441], [10.136, 1.412, 6.892], [7.818, 1.402, 12.346], [3.793, 0.512, 10.364], [8.237, 4.099, 6.189], [4.528, 6.225, 8.563], [8.01, 7.549, 11.441], [8.641, 9.618, 8.049], [7.549, 8.554, 5.198], [3.681, 1.2, 11.848], [3.494, 2.812, 11.693], [0.167, 6.698, 8.583], [8.772, 8.165, 7.347], [3.753, 8.69, 9.024], [2.911, 10.014, 9.422], [9.89, 0.076, 7.771], [1.414, 4.451, 11.812], [5.164, 1.107, 12.528], [0.75, 8.021, 7.787], [9.573, 7.145, 11.56], [9.754, 10.002, 16.867], [2.434, 0.303, 8.083], [7.301, 8.654, 10.53], [9.603, 5.684, 12.252], [2.38, 3.601, 10.836], [3.27, 4.56, 9.935], [5.025, 7.752, 8.608], [9.002, 6.321, 5.379], [6.272, 1.788, 10.265], [10.246, 2.674, 7.921], [9.425, 1.528, 12.059], [6.013, 2.256, 8.754], [10.219, 0.36, 12.794], [3.163, 4.462, 7.16], [10.409, 2.678, 9.545], [9.829, 3.023, 12.613], [6.591, 9.8, 11.4], [3.552, 1.296, 5.839], [1.809, 5.321, 6.858], [8.821, 0.531, 15.993], [9.44, 5.14, 6.407], [1.423, 5.681, 8.411], [2.34, 0.419, 6.473], [10.287, 4.332, 11.772], [8.935, 7.883, 5.739], [7.305, 10.165, 7.325], [1.643, 9.586, 10.349], [9.884, 4.072, 10.198], [4.047, 4.688, 8.552], [1.264, 8.144, 6.238], [5.156, 1.198, 7.857], [0.493, 4.634, 6.137], [6.209, 7.894, 9.658], [6.484, 0.89, 11.612], [9.667, 1.518, 10.419], [9.471, 5.82, 7.885], [0.996, 1.225, 6.068], [10.416, 8.448, 5.334], [10.29, 8.284, 12.401], [2.024, 6.709, 5.991], [6.22, 2.295, 5.729], [6.49, 9.203, 6.276], [7.465, 2.416, 8.045], [5.609, 8.139, 7.132], [10.272, 7.051, 10.086], [2.268, 9.375, 5.951], [1.504, 2.59, 9.915], [5.518, 10.246, 5.542], [5.146, 4.621, 23.498], [6.503, 5.194, 15.97], [7.631, 9.87, 21.73], [9.106, 2.87, 23.117], [10.094, 6.522, 19.442], [5.883, 9.673, 17.831], [3.731, 8.041, 19.551], [2.381, 2.867, 21.731], [5.148, 8.119, 23.494], [7.628, 2.871, 21.734], [10.353, 2.879, 21.53], [5.149, 1.12, 23.495], [9.022, 4.697, 19.27], [6.516, 4.621, 22.025], [5.106, 9.872, 21.538], [6.148, 2.961, 17.607], [6.12, 8.223, 19.983], [2.381, 6.367, 21.734], [2.706, 1.115, 23.545], [10.401, 1.122, 23.483], [6.014, 0.987, 15.966], [1.267, 4.618, 22.016], [1.009, 4.659, 19.86], [7.96, 8.121, 23.546], [2.705, 4.615, 23.546], [3.062, 8.324, 16.138], [6.316, 1.096, 19.632], [4.486, 3.368, 14.685], [4.469, 9.657, 16.262], [1.27, 8.116, 22.014], [5.102, 6.372, 21.539], [6.29, 4.551, 19.779], [1.098, 7.896, 19.695], [3.432, 0.979, 16.058], [7.316, 1.001, 17.629], [1.025, 1.403, 19.791], [7.543, 8.182, 18.581], [1.271, 1.116, 22.013], [7.961, 1.119, 23.544], [8.718, 6.742, 17.733], [11.166, 0.14, 17.303], [2.33, 7.925, 18.056], [4.995, 2.91, 19.426], [2.706, 8.118, 23.545], [6.311, 6.505, 18.131], [7.63, 6.37, 21.735], [2.383, 9.868, 21.728], [2.143, 1.237, 18.156], [0.74, 6.012, 14.89], [9.117, 4.725, 16.361], [10.399, 4.622, 23.49], [10.172, 2.974, 19.392], [10.401, 8.119, 23.486], [9.107, 6.368, 23.118], [5.101, 2.876, 21.54], [10.354, 6.371, 21.529], [7.959, 4.62, 23.548], [3.851, 2.866, 23.124], [9.107, 9.869, 23.115], [6.518, 1.12, 22.023], [10.357, 9.871, 21.529], [3.853, 9.866, 23.121], [3.451, 6.222, 17.86], [7.532, 4.853, 17.825], [3.202, 9.885, 18.068], [4.845, 6.314, 19.466], [3.853, 6.366, 23.124], [6.519, 8.121, 22.023], [4.718, 9.897, 19.533], [8.4, 6.959, 14.679], [3.744, 1.265, 19.542], [2.236, 4.648, 18.275], [8.771, 7.869, 19.995], [4.715, 2.414, 16.129], [8.703, 2.288, 18.226], [2.784, 6.853, 14.436], [2.434, 0.635, 12.639], [8.85, 9.369, 14.178], [2.412, 8.488, 12.973], [5.78, 8.364, 15.364], [10.031, 8.545, 16.198], [8.616, 9.877, 18.102], [9.884, 6.419, 15.936], [6.521, 6.668, 14.863], [0.974, 3.042, 17.757], [3.707, 4.534, 19.698], [1.287, 9.569, 12.226], [3.538, 3.044, 17.652], [0.859, 6.261, 17.646], [5.682, 6.169, 13.378], [5.184, 4.124, 12.759], [9.932, 2.615, 15.99]]}, "run_times": ["melt and quench of 2 cells with the learned potential PET-MAD, 64 runs (164 atoms): 2,143 to 8,063 s each on 4 vCPUs (AMD EPYC, Intel Xeon).", "r²SCAN relaxation, 127 runs (164 atoms): 98 to 1,112 s each on 16 vCPUs (AMD EPYC, Intel Xeon).", "HSE06 single point, 3 runs (164 atoms): 463 to 929 s each on 16 vCPUs (AMD EPYC, Intel Xeon)."]}